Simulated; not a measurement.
{"formula": "NiClF3", "space_group": "P1", "property": "altermagnetism and spin splitting", "method": {"name": "r²SCAN+U+rVV10 (U = 2.4 eV on Ni)", "program": "dft", "known_error": "Its classing of a given order agreed with a second analysis for all 137 antiferromagnets in our tests, so it is as sure as the calculated order and structure."}, "notes": ["The remaining notes are on the crystal's structure and ground state.", "In our tests on five chlorides and bromides, the gap in r²SCAN with a U was up to 1.5 eV too narrow. We have tested no fluoride, whose gap may be several eV too narrow.", "r²SCAN+U+rVV10 can choose the wrong magnetic order, or give one to a crystal that really has none."], "structure": {"cell": {"a": 5.021, "b": 5.067, "c": 7.253, "alpha": 83.2, "beta": 81.82, "gamma": 61.09}, "sites": [["Ni", "1a", 0, 0, 0], ["Ni", "1a", 0.329, 0.336, 0.0026], ["Cl", "1a", 0.623, 0.5278, 0.4192], ["Cl", "1a", 0.6526, 0.7855, 0.5861], ["F", "1a", -0.0066, 0.681, 0.1395], ["F", "1a", 0.0417, 0.2983, 0.8575], ["F", "1a", 0.2634, 0.0127, 0.1428], ["F", "1a", 0.3406, 0.6674, 0.852], ["F", "1a", 0.6375, 0.2849, 0.158], ["F", "1a", 0.7077, 0.0335, 0.8592]], "relaxed_in": "r²SCAN+U+rVV10 (U = 2.4 eV on Ni)", "starting_structure": "a calculated one from the Alexandria database"}, "values": {"is_altermagnet": false, "largest_spin_moment_within_a_sphere_μB": 1.61}, "ground_state": {"method": "r²SCAN+U+rVV10", "program": "dft", "energy_above_hull_meV_per_atom": 124, "magnetic_order": "antiferromagnetic"}, "notes_on_the_results": {"notes": ["In the calculated order, spins are parallel out to 2.89 Å, and opposed in all of the Ni1–Ni2 pairs at 2.95 Å. An element's sites are numbered as they come in the structure. The real crystal's pattern can be another.", "It isn't an altermagnet, since a translation takes one spin's atoms to the other's, which makes the two spins' bands the same at every k-point. None of the orders that were searched is one."]}}